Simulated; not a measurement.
{"formula": "CaIn2PaTe4", "space_group": "P2/m", "property": "magnetic ground state among collinear orders", "method": {"name": "r²SCAN+rVV10", "program": "dft", "known_error": "On compounds of Ce, Yb and the actinides in our tests, it told rightly whether a magnet has a net moment or is an antiferromagnet in 29 of 41, and gave moments to 30 of 43 that have no magnetic order. Its competing phases and elements may have used any of our builds. Put on one zero, their energies agreed within 0.13 meV per atom in nine of ten, but about one magnetic run in fifty ended in another state."}, "notes": ["The moments are spins alone, and a site's is that within a sphere whose radius is about 0.4 of its atom's shortest bond.", "A partly filled 5f shell has several states in r²SCAN, and a calculation can end in one that is up to 0.1 eV per atom above the lowest, with another gap and another ranking of the magnetic orders.", "The moments on protactinium are the spins alone, without the orbital moment, which opposes the spin and is usually as large or larger. The real moments on protactinium, and their order, may be quite different, or they may vanish.", "Spin–orbit coupling, which is left out, splits the 5f bands of protactinium, and may change the band gap markedly."], "caution": "Some of these results are doubtful; see the notes after them.", "values": {"magnetic_order": "antiferromagnetic", "kind_of_order_is_decided_in_this_method": true, "net_moment_μB_per_formula_unit": 0.0, "site_moments_μB": {"Pa": [1.1, -1.1]}, "list_of_orders": [{"order": "the ground state's order (spins opposed in all of the Pa–Pa pairs at 4.48 Å, none at 7.66 Å and all at 8.44 Å)", "energy_meV_per_magnetic_atom": -7.6}, {"order": "spins opposed in all of the Pa–Pa pairs at 4.48 Å, all at 7.66 Å and none at 8.44 Å", "energy_meV_per_magnetic_atom": -5.7}, {"order": "spins opposed in all of the Pa–Pa pairs at 4.48 Å, none at 7.66 Å and none at 8.44 Å", "energy_meV_per_magnetic_atom": -5.6}, {"order": "spins opposed in all of the Pa–Pa pairs at 4.48 Å, all at 7.66 Å and all at 8.44 Å", "energy_meV_per_magnetic_atom": -4.3}, {"order": "parallel spins", "energy_meV_per_magnetic_atom": 0}]}, "structure": {"cell": {"a": 7.664, "b": 4.476, "c": 8.439, "beta": 107.73}, "sites": [["Ca", "1a", 0, 0, 0], ["In", "1f", 0, 0.5, 0.5], ["In", "1g", 0.5, 0, 0.5], ["Pa", "1e", 0.5, 0.5, 0], ["Te", "2m", 0.2664, 0, 0.7749], ["Te", "2n", 0.2521, 0.5, 0.224]], "relaxed_in": "r²SCAN+rVV10", "starting_structure": "a calculated one from the Alexandria database"}, "ground_state": {"method": "r²SCAN+rVV10", "program": "dft", "energy_above_hull_meV_per_atom": null}, "notes_on_the_results": {"notes": ["By their coarse meshes of k-points, the list's energies can be several meV off.", "Spins are opposed in all of the Pa–Pa pairs at 4.48 Å. The spins form alternating (011) layers, 3.9 Å apart.", "This is the lowest state found from nine collinear starts. The list's distances and energies, per Pa, are from rougher runs with fewer k-points, on the structure relaxed from parallel spins. With the full k-points, and relaxed only where that promised a gain, this state lies 7.4 meV per Pa below parallel spins. Relaxing this order promised next to no gain, so its structure is the one to which the parallel start relaxed. The list leaves out further states, from −2.6 up.", "In r²SCAN+rVV10, a gap as narrow as this crystal's is often half the real one, or less.", "The f electrons can settle in several states here, and a plain start needn't reach the lowest. So after a first relaxation and search of the magnetic orders, the DFT code searched for it, on coarse settings and with no symmetry imposed. The r²SCAN+rVV10 structure and order were then found again, starting from that search's orbitals. A lower state may still exist, as in a larger cell. The starts and orders that this record tells of are the second search's. Each search of the orbitals was also tried with a negligible U, of 10⁻⁶ eV, which can change where it ends. The crystal isn't compared with competing phases, since their orbitals weren't searched in that way. The ground state wasn't run with spin–orbit coupling, since such a run can't be started from chosen orbitals here."]}}